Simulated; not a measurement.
{"material": "amorphous Al₀.₆Ge₀.₄O₁.₇ on GaN", "family": "amorphous insulators on GaN and silicon carbide", "design": {"channel": "GaN", "host": "Al", "guest": "Ge", "share": 0.4, "nitrogen": 0}, "what": "one periodic stack of amorphous Al₀.₆Ge₀.₄O₁.₇ and GaN(0001), with two interfaces", "formula": "Al28Ga120Ge19H18N120O89", "method": "Quenched from the melt with the learned potential PET-MAD, and partly relaxed in r²SCAN with the channel's inner planes held. The barriers use this stack's line-up, HSE06 edges for the channel, and dielectric-dependent PBE0 edges for the vibrating glass. The channel is two mirrored halves, whose backs are capped with hydrogen and face each other across a gap.", "check_against_measurements": {"summary": "Barriers for holes were compared with 18 photoemission values from three groups, mostly of simple oxides on GaN. A change of insulator within one group's values was 0.63 eV off, against 1.03 eV for predicting no change, but among the metal oxides alone it was hardly better than predicting no change. Barriers for electrons failed the same check (1.6 eV off, no better than no change), and oxynitrides, the interface's own dipole and the other properties are unchecked.", "properties": {"barrier for holes": {"bar": "missed, with an error in a change of 0.63 eV, where 0.5 was allowed and predicting no change gives 1.03", "least_change_taken_as_resolved": "0.65 eV"}}, "failed": {"barrier for electrons": "an error in a change of 1.63 eV, against a bar of 0.50 and 1.60 for predicting no change"}}, "known_limit": "Against 12 measured cases on GaN and SiC, ten of this method's conduction edges were within about 0.8 eV, as often high as low. MgO's was about 3 eV too low, and that of an oxide of Al and Ti 1.5 eV too high. So a change in the barrier for electrons between insulators was no better than predicting none.", "caveats": ["By our own rule, a cell is partly crystallised if its cations' strongest Bragg peak is over half a perfect crystal's. Glassy ones have 0.15 to 0.4 of it, and some lie between.", "The hybrid's gaps of these glasses can miss those of real films by about 2 eV either way. Silica's is 9.9 eV against a measured 8.9 (Afanas'ev and Stesmans, 2000), and MgO's barriers on GaN are 2.3 eV for holes and 0.1 for electrons, against a measured 1.2 and 2.8 (Supardan and colleagues, 2019)."], "against_photoemission": "This very pair wasn't compared. In the check's Al₂O₃ on GaN, the insulator's conduction edge over the channel's valence edge is 0.13 eV above the median of 3 series of measurements (whose values span 0.8 eV), and the barrier for holes is within 0.1 eV of the median of 2 series of measurements (whose values span 0.8 eV). In the check's Al₀.₆₄Ti₀.₃₆O₁.₆₈ on GaN, the insulator's conduction edge over the channel's valence edge is 1.55 eV above one group's measured value, and the barrier for holes is 0.66 eV above one group's measured value. This design may miss by another amount.", "quench_ps": 13.8, "partly_crystallised": false, "strongest_bragg_peak_of_the_cations": 0.186, "barriers_ev": {"electrons": 1.3, "holes": 2.316}, "r2scan_gap_at_one_k_point_ev": 1.963, "largest_force_left_ev_angstrom": 0.059, "structure_from_learned_potential": {"lattice_angstrom": [[9.567, 5.524, 0.0], [-9.567, 5.524, 0.0], [0.0, 0.0, 47.319]], "sites_fractional": [["Ga", 0.0007, 0.5046, 0.5924], ["Ga", 0.1763, 0.8355, 0.5932], ["Ga", 0.0017, 0.9974, 0.5922], ["Ga", 0.166, 0.3361, 0.5889], ["Ga", 0.3341, 0.6696, 0.5933], ["Ga", 0.3336, 0.169, 0.5924], ["Ga", 0.4957, 0.4986, 0.5946], ["Ga", 0.6745, 0.8414, 0.5957], ["Ga", 0.5026, 0.0009, 0.5918], ["Ga", 0.6671, 0.3359, 0.5923], ["Ga", 0.8365, 0.6663, 0.5957], ["Ga", 0.8376, 0.1703, 0.5907], ["N", 0.1673, 0.6687, 0.5787], ["N", 0.3392, 0.0061, 0.5788], ["N", 0.1656, 0.1668, 0.5785], ["N", 0.334, 0.5035, 0.5789], ["N", 0.507, 0.8364, 0.5797], ["N", 0.4995, 0.3354, 0.5794], ["N", 0.6666, 0.6683, 0.5822], ["N", 0.8393, 0.0042, 0.5791], ["N", 0.6693, 0.1675, 0.5789], ["N", 0.8328, 0.5002, 0.5791], ["N", 0.0049, 0.8321, 0.5798], ["N", 0.0003, 0.3369, 0.578], ["Ga", 0.167, 0.6672, 0.5381], ["Ga", 0.334, 0.0007, 0.5379], ["Ga", 0.1662, 0.1657, 0.5376], ["Ga", 0.3346, 0.5016, 0.5379], ["Ga", 0.5015, 0.8335, 0.5386], ["Ga", 0.4998, 0.3338, 0.5383], ["Ga", 0.6669, 0.6671, 0.5398], ["Ga", 0.8337, 0.9998, 0.538], ["Ga", 0.6665, 0.1667, 0.5379], ["Ga", 0.8334, 0.5006, 0.5384], ["Ga", 0.0005, 0.8322, 0.5386], ["Ga", 0.9997, 0.3342, 0.5372], ["N", 0.0, 0.5, 0.5245], ["N", 0.1667, 0.8333, 0.5245], ["N", 0.0, 0.0, 0.5245], ["N", 0.1667, 0.3333, 0.5245], ["N", 0.3333, 0.6667, 0.5245], ["N", 0.3333, 0.1667, 0.5245], ["N", 0.5, 0.5, 0.5245], ["N", 0.6667, 0.8333, 0.5245], ["N", 0.5, 0.0, 0.5245], ["N", 0.6667, 0.3333, 0.5245], ["N", 0.8333, 0.6667, 0.5245], ["N", 0.8333, 0.1667, 0.5245], ["Ga", 0.0, 0.5, 0.4832], ["Ga", 0.1667, 0.8333, 0.4832], ["Ga", 0.0, 0.0, 0.4832], ["Ga", 0.1667, 0.3333, 0.4832], ["Ga", 0.3333, 0.6667, 0.4832], ["Ga", 0.3333, 0.1667, 0.4832], ["Ga", 0.5, 0.5, 0.4832], ["Ga", 0.6667, 0.8333, 0.4832], ["Ga", 0.5, 0.0, 0.4832], ["Ga", 0.6667, 0.3333, 0.4832], ["Ga", 0.8333, 0.6667, 0.4832], ["Ga", 0.8333, 0.1667, 0.4832], ["N", 0.1667, 0.6667, 0.4696], ["N", 0.3333, 1.0, 0.4696], ["N", 0.1667, 0.1667, 0.4696], ["N", 0.3333, 0.5, 0.4696], ["N", 0.5, 0.8333, 0.4696], ["N", 0.5, 0.3333, 0.4696], ["N", 0.6667, 0.6667, 0.4696], ["N", 0.8333, 1.0, 0.4696], ["N", 0.6667, 0.1667, 0.4696], ["N", 0.8333, 0.5, 0.4696], ["N", 0.0, 0.8333, 0.4696], ["N", 1.0, 0.3333, 0.4696], ["Ga", 0.1667, 0.6667, 0.4283], ["Ga", 0.3333, 1.0, 0.4283], ["Ga", 0.1667, 0.1667, 0.4283], ["Ga", 0.3333, 0.5, 0.4283], ["Ga", 0.5, 0.8333, 0.4283], ["Ga", 0.5, 0.3333, 0.4283], ["Ga", 0.6667, 0.6667, 0.4283], ["Ga", 0.8333, 1.0, 0.4283], ["Ga", 0.6667, 0.1667, 0.4283], ["Ga", 0.8333, 0.5, 0.4283], ["Ga", 0.0, 0.8333, 0.4283], ["Ga", 1.0, 0.3333, 0.4283], ["N", 0.0, 0.5, 0.4148], ["N", 0.1667, 0.8333, 0.4148], ["N", 0.0, 0.0, 0.4148], ["N", 0.1667, 0.3333, 0.4148], ["N", 0.3333, 0.6667, 0.4148], ["N", 0.3333, 0.1667, 0.4148], ["N", 0.5, 0.5, 0.4148], ["N", 0.6667, 0.8333, 0.4148], ["N", 0.5, 0.0, 0.4148], ["N", 0.6667, 0.3333, 0.4148], ["N", 0.8333, 0.6667, 0.4148], ["N", 0.8333, 0.1667, 0.4148], ["Ga", 0.0, 0.5, 0.3734], ["Ga", 0.1667, 0.8333, 0.3734], ["Ga", 0.0, 0.0, 0.3734], ["Ga", 0.1667, 0.3333, 0.3734], ["Ga", 0.3333, 0.6667, 0.3734], ["Ga", 0.3333, 0.1667, 0.3734], ["Ga", 0.5, 0.5, 0.3734], ["Ga", 0.6667, 0.8333, 0.3734], ["Ga", 0.5, 0.0, 0.3734], ["Ga", 0.6667, 0.3333, 0.3734], ["Ga", 0.8333, 0.6667, 0.3734], ["Ga", 0.8333, 0.1667, 0.3734], ["N", 0.1667, 0.6667, 0.3599], ["N", 0.3333, 1.0, 0.3599], ["N", 0.1667, 0.1667, 0.3599], ["N", 0.3333, 0.5, 0.3599], ["N", 0.5, 0.8333, 0.3599], ["N", 0.5, 0.3333, 0.3599], ["N", 0.6667, 0.6667, 0.3599], ["N", 0.8333, 1.0, 0.3599], ["N", 0.6667, 0.1667, 0.3599], ["N", 0.8333, 0.5, 0.3599], ["N", 0.0, 0.8333, 0.3599], ["N", 1.0, 0.3333, 0.3599], ["H", 0.3333, 1.0, 0.3383], ["H", 0.1667, 0.1667, 0.3383], ["H", 0.3333, 0.5, 0.3383], ["H", 0.5, 0.8333, 0.3383], ["H", 0.6667, 0.6667, 0.3383], ["H", 0.6667, 0.1667, 0.3383], ["H", 0.8333, 0.5, 0.3383], ["H", 0.0, 0.8333, 0.3383], ["H", 1.0, 0.3333, 0.3383], ["Ga", 0.0024, 0.5057, 0.0014], ["Ga", 0.1677, 0.8355, 0.0026], ["Ga", 0.0007, 0.0034, 0.001], ["Ga", 0.1551, 0.3241, 0.998], ["Ga", 0.332, 0.6683, 0.0001], ["Ga", 0.3331, 0.1711, 0.0016], ["Ga", 0.4923, 0.4955, 0.9985], ["Ga", 0.6674, 0.8349, 0.0005], ["Ga", 0.5043, 0.0042, 0.0033], ["Ga", 0.6612, 0.3316, 0.0002], ["Ga", 0.828, 0.6672, 0.9983], ["Ga", 0.8433, 0.1796, 0.9959], ["N", 0.1683, 0.6711, 0.0147], ["N", 0.3354, 0.0039, 0.0146], ["N", 0.1658, 0.1665, 0.0146], ["N", 0.3239, 0.4964, 0.0118], ["N", 0.5011, 0.8344, 0.0141], ["N", 0.4992, 0.3338, 0.0147], ["N", 0.661, 0.6637, 0.0131], ["N", 0.8352, 0.0082, 0.0124], ["N", 0.6727, 0.1707, 0.013], ["N", 0.8292, 0.501, 0.012], ["N", 0.9967, 0.8308, 0.0137], ["N", 0.9987, 0.3383, 0.014], ["Ga", 0.1673, 0.667, 0.0554], ["Ga", 0.3335, 0.001, 0.0556], ["Ga", 0.1665, 0.1671, 0.0552], ["Ga", 0.3317, 0.4988, 0.0538], ["Ga", 0.5004, 0.8329, 0.0551], ["Ga", 0.5001, 0.3337, 0.0552], ["Ga", 0.6657, 0.6656, 0.0543], ["Ga", 0.8337, 0.0023, 0.0542], ["Ga", 0.6691, 0.1681, 0.0546], ["Ga", 0.8326, 0.5004, 0.0542], ["Ga", 0.9989, 0.8324, 0.0549], ["Ga", 0.9996, 0.333, 0.0546], ["N", 0.0, 0.5, 0.0684], ["N", 0.1667, 0.8333, 0.0684], ["N", 0.0, 0.0, 0.0684], ["N", 0.1667, 0.3333, 0.0684], ["N", 0.3333, 0.6667, 0.0684], ["N", 0.3333, 0.1667, 0.0684], ["N", 0.5, 0.5, 0.0684], ["N", 0.6667, 0.8333, 0.0684], ["N", 0.5, 0.0, 0.0684], ["N", 0.6667, 0.3333, 0.0684], ["N", 0.8333, 0.6667, 0.0684], ["N", 0.8333, 0.1667, 0.0684], ["Ga", 0.0, 0.5, 0.1098], ["Ga", 0.1667, 0.8333, 0.1098], ["Ga", 0.0, 0.0, 0.1098], ["Ga", 0.1667, 0.3333, 0.1098], ["Ga", 0.3333, 0.6667, 0.1098], ["Ga", 0.3333, 0.1667, 0.1098], ["Ga", 0.5, 0.5, 0.1098], ["Ga", 0.6667, 0.8333, 0.1098], ["Ga", 0.5, 0.0, 0.1098], ["Ga", 0.6667, 0.3333, 0.1098], ["Ga", 0.8333, 0.6667, 0.1098], ["Ga", 0.8333, 0.1667, 0.1098], ["N", 0.1667, 0.6667, 0.1233], ["N", 0.3333, 1.0, 0.1233], ["N", 0.1667, 0.1667, 0.1233], ["N", 0.3333, 0.5, 0.1233], ["N", 0.5, 0.8333, 0.1233], ["N", 0.5, 0.3333, 0.1233], ["N", 0.6667, 0.6667, 0.1233], ["N", 0.8333, 1.0, 0.1233], ["N", 0.6667, 0.1667, 0.1233], ["N", 0.8333, 0.5, 0.1233], ["N", 0.0, 0.8333, 0.1233], ["N", 1.0, 0.3333, 0.1233], ["Ga", 0.1667, 0.6667, 0.1647], ["Ga", 0.3333, 1.0, 0.1647], ["Ga", 0.1667, 0.1667, 0.1647], ["Ga", 0.3333, 0.5, 0.1647], ["Ga", 0.5, 0.8333, 0.1647], ["Ga", 0.5, 0.3333, 0.1647], ["Ga", 0.6667, 0.6667, 0.1647], ["Ga", 0.8333, 1.0, 0.1647], ["Ga", 0.6667, 0.1667, 0.1647], ["Ga", 0.8333, 0.5, 0.1647], ["Ga", 0.0, 0.8333, 0.1647], ["Ga", 1.0, 0.3333, 0.1647], ["N", 0.0, 0.5, 0.1782], ["N", 0.1667, 0.8333, 0.1782], ["N", 0.0, 0.0, 0.1782], ["N", 0.1667, 0.3333, 0.1782], ["N", 0.3333, 0.6667, 0.1782], ["N", 0.3333, 0.1667, 0.1782], ["N", 0.5, 0.5, 0.1782], ["N", 0.6667, 0.8333, 0.1782], ["N", 0.5, 0.0, 0.1782], ["N", 0.6667, 0.3333, 0.1782], ["N", 0.8333, 0.6667, 0.1782], ["N", 0.8333, 0.1667, 0.1782], ["Ga", 0.0, 0.5, 0.2195], ["Ga", 0.1667, 0.8333, 0.2195], ["Ga", 0.0, 0.0, 0.2195], ["Ga", 0.1667, 0.3333, 0.2195], ["Ga", 0.3333, 0.6667, 0.2195], ["Ga", 0.3333, 0.1667, 0.2195], ["Ga", 0.5, 0.5, 0.2195], ["Ga", 0.6667, 0.8333, 0.2195], ["Ga", 0.5, 0.0, 0.2195], ["Ga", 0.6667, 0.3333, 0.2195], ["Ga", 0.8333, 0.6667, 0.2195], ["Ga", 0.8333, 0.1667, 0.2195], ["N", 0.1667, 0.6667, 0.2331], ["N", 0.3333, 1.0, 0.2331], ["N", 0.1667, 0.1667, 0.2331], ["N", 0.3333, 0.5, 0.2331], ["N", 0.5, 0.8333, 0.2331], ["N", 0.5, 0.3333, 0.2331], ["N", 0.6667, 0.6667, 0.2331], ["N", 0.8333, 1.0, 0.2331], ["N", 0.6667, 0.1667, 0.2331], ["N", 0.8333, 0.5, 0.2331], ["N", 0.0, 0.8333, 0.2331], ["N", 1.0, 0.3333, 0.2331], ["H", 0.3333, 1.0, 0.2546], ["H", 0.1667, 0.1667, 0.2546], ["H", 0.3333, 0.5, 0.2546], ["H", 0.5, 0.8333, 0.2546], ["H", 0.6667, 0.6667, 0.2546], ["H", 0.6667, 0.1667, 0.2546], ["H", 0.8333, 0.5, 0.2546], ["H", 0.0, 0.8333, 0.2546], ["H", 1.0, 0.3333, 0.2546], ["O", 0.3618, 0.5908, 0.7824], ["Al", 0.1394, 0.5757, 0.7419], ["O", 0.9523, 0.9312, 0.7582], ["Al", 0.1225, 0.0674, 0.8828], ["O", 0.4078, 0.2023, 0.8133], ["O", 0.8202, 0.5332, 0.6902], ["O", 0.9548, 0.5138, 0.7423], ["Al", 0.3161, 0.7242, 0.795], ["Al", 0.9707, 0.5417, 0.7853], ["Al", 0.4633, 0.3142, 0.9432], ["O", 0.6337, 0.4844, 0.8017], ["Ge", 0.3519, 0.8504, 0.9485], ["O", 0.9791, 0.0058, 0.8614], ["Al", 0.5079, 0.167, 0.728], ["O", 0.9002, 0.1979, 0.7224], ["Ge", 0.1314, 0.6068, 0.8471], ["Al", 0.1488, 0.9657, 0.647], ["Ge", 0.9234, 0.4086, 0.9388], ["Ge", 0.1164, 0.1191, 0.7613], ["O", 0.3213, 0.0553, 0.7232], ["O", 0.5739, 0.595, 0.6915], ["Al", 0.5461, 0.4854, 0.719], ["O", 0.979, 0.5127, 0.824], ["O", 0.565, 0.7916, 0.7263], ["Al", 0.7494, 0.5752, 0.927], ["Al", 0.2853, 0.4281, 0.7634], ["Ge", 0.189, 0.8978, 0.7002], ["O", 0.2946, 0.6891, 0.7274], ["O", 0.0071, 0.9506, 0.9627], ["O", 0.2563, 0.0481, 0.8647], ["Ge", 0.6673, 0.1719, 0.644], ["O", 0.803, 0.7949, 0.675], ["O", 0.6218, 0.6438, 0.8666], ["O", 0.2155, 0.0497, 0.6796], ["Al", 0.0351, 0.8293, 0.7612], ["O", 0.2073, 0.8673, 0.9625], ["O", 0.0221, 0.35, 0.9192], ["O", 0.9118, 0.6719, 0.7802], ["O", 0.0452, 0.2212, 0.9671], ["O", 0.1415, 0.7616, 0.858], ["O", 0.2795, 0.1587, 0.631], ["Ge", 0.6292, 0.7722, 0.6888], ["Ge", 0.8004, 0.4609, 0.7228], ["Al", 0.8561, 0.3205, 0.8225], ["O", 0.29, 0.6706, 0.8297], ["O", 0.4436, 0.9872, 0.8681], ["Ge", 0.5029, 0.4797, 0.8812], ["Al", 0.3746, 0.8414, 0.6495], ["O", 0.3662, 0.8966, 0.9138], ["Al", 0.2899, 0.1878, 0.7044], ["O", 0.8895, 0.3483, 0.7847], ["O", 0.8941, 0.2037, 0.839], ["O", 0.4765, 0.8376, 0.7754], ["O", 0.8126, 0.6788, 0.9587], ["O", 0.9887, 0.1191, 0.6698], ["Al", 0.8283, 0.9615, 0.7785], ["O", 0.2656, 0.3095, 0.682], ["O", 0.8317, 0.4758, 0.9213], ["O", 0.8432, 0.2052, 0.6315], ["O", 0.4443, 0.4544, 0.6321], ["O", 0.6973, 0.2811, 0.7296], ["Ge", 0.5095, 0.6964, 0.7587], ["Ge", 0.2951, 0.3168, 0.6457], ["Al", 0.0085, 0.1863, 0.9306], ["O", 0.6933, 0.85, 0.9626], ["Ge", 0.3543, 0.0651, 0.7906], ["O", 0.4948, 0.1086, 0.7669], ["O", 0.1819, 0.9994, 0.7761], ["O", 0.5061, 0.3617, 0.8576], ["O", 0.0527, 0.8095, 0.6728], ["O", 0.1476, 0.3267, 0.6294], ["O", 0.4878, 0.7941, 0.6758], ["O", 0.6897, 0.2888, 0.8297], ["O", 0.4658, 0.1793, 0.9193], ["O", 0.6063, 0.3015, 0.9611], ["Al", 0.288, 0.9186, 0.8473], ["O", 0.124, 0.4075, 0.7502], ["O", 0.3454, 0.466, 0.8889], ["Al", 0.4258, 0.8227, 0.7083], ["O", 0.7799, 0.7504, 0.912], ["O", 0.4558, 0.4447, 0.9623], ["O", 0.8004, 0.2428, 0.9573], ["O", 0.3217, 0.9149, 0.8099], ["O", 0.6863, 0.183, 0.6795], ["Al", 0.5744, 0.0035, 0.7608], ["O", 0.1782, 0.0033, 0.9127], ["Ge", 0.6713, 0.7894, 0.8879], ["O", 0.7206, 0.9041, 0.6327], ["Ge", 0.014, 0.356, 0.6466], ["O", 0.8854, 0.0146, 0.9231], ["O", 0.5515, 0.0146, 0.723], ["O", 0.6802, 0.743, 0.7724], ["Ge", 0.8572, 0.0332, 0.844], ["O", 0.3352, 0.6963, 0.6301], ["O", 0.9973, 0.9609, 0.6314], ["Al", 0.1749, 0.001, 0.9488], ["O", 0.1363, 0.1659, 0.724], ["O", 0.0129, 0.4939, 0.6308], ["O", 0.7425, 0.9637, 0.6893], ["O", 0.5223, 0.0065, 0.6326], ["O", 0.6406, 0.2995, 0.6302], ["O", 0.6588, 0.1019, 0.911], ["Al", 0.35, 0.0379, 0.8962], ["O", 0.1053, 0.4783, 0.8706], ["Al", 0.1654, 0.3929, 0.8915], ["Ge", 0.8608, 0.9595, 0.6565], ["Ge", 0.8344, 0.8645, 0.9441], ["O", 0.6996, 0.5294, 0.7411], ["O", 0.8429, 0.6426, 0.6324], ["O", 0.0316, 0.5277, 0.9634], ["Ge", 0.6107, 0.1648, 0.9394], ["O", 0.151, 0.6535, 0.7769], ["O", 0.4709, 0.3036, 0.7146], ["O", 0.0495, 0.3767, 0.6819], ["O", 0.8074, 0.9312, 0.8142], ["O", 0.3075, 0.1619, 0.9622], ["Al", 0.7313, 0.1031, 0.7057], ["O", 0.3209, 0.8682, 0.6852], ["O", 0.4457, 0.5176, 0.7435], ["O", 0.7477, 0.06, 0.7662], ["O", 0.7086, 0.9447, 0.8683], ["O", 0.5389, 0.7973, 0.9052], ["O", 0.1277, 0.2171, 0.9005], ["Al", 0.9288, 0.2509, 0.7592], ["O", 0.5748, 0.4602, 0.9143], ["O", 0.3444, 0.7044, 0.9618], ["O", 0.0925, 0.7999, 0.7296], ["O", 0.2703, 0.2698, 0.7722], ["O", 0.9911, 0.1507, 0.7779], ["Al", 0.7254, 0.6074, 0.7763], ["Al", 0.8744, 0.6782, 0.6674], ["Al", 0.5483, 0.9509, 0.8913], ["O", 0.5042, 0.0098, 0.9628], ["Ge", 0.5702, 0.3436, 0.8248], ["Al", 0.0481, 0.2308, 0.6991], ["O", 0.2343, 0.8833, 0.6308]]}, "structure_after_r2scan": {"lattice_angstrom": [[9.567, 5.524, 0.0], [-9.567, 5.524, 0.0], [0.0, 0.0, 47.319]], "sites_fractional": [["Ga", 0.0003, 0.5025, 0.5928], ["Ga", 0.1749, 0.8335, 0.5933], ["Ga", 0.0007, 0.9953, 0.5923], ["Ga", 0.1654, 0.3341, 0.5892], ["Ga", 0.3336, 0.6678, 0.5933], ["Ga", 0.3326, 0.1667, 0.5925], ["Ga", 0.4949, 0.4965, 0.5947], ["Ga", 0.6734, 0.8392, 0.5955], ["Ga", 0.5015, 0.9984, 0.592], ["Ga", 0.6663, 0.3336, 0.5927], ["Ga", 0.8353, 0.6635, 0.5957], ["Ga", 0.8367, 0.1683, 0.5907], ["N", 0.1665, 0.6668, 0.5788], ["N", 0.3384, 0.0041, 0.5789], ["N", 0.165, 0.1651, 0.5787], ["N", 0.3333, 0.5015, 0.579], ["N", 0.5062, 0.8347, 0.5797], ["N", 0.499, 0.3333, 0.5796], ["N", 0.6659, 0.6664, 0.5823], ["N", 0.8387, 0.0025, 0.5792], ["N", 0.6683, 0.1653, 0.5791], ["N", 0.8323, 0.4978, 0.5793], ["N", 0.0038, 0.8302, 0.5799], ["N", 0.9998, 0.3349, 0.5782], ["Ga", 0.1666, 0.6669, 0.5381], ["Ga", 0.3339, 0.0006, 0.5379], ["Ga", 0.1662, 0.1657, 0.5376], ["Ga", 0.3345, 0.5014, 0.538], ["Ga", 0.5014, 0.8334, 0.5386], ["Ga", 0.4999, 0.3337, 0.5384], ["Ga", 0.6667, 0.6667, 0.5398], ["Ga", 0.8338, 0.9997, 0.538], ["Ga", 0.6664, 0.1665, 0.5379], ["Ga", 0.8334, 0.5002, 0.5385], ["Ga", 0.0004, 0.8319, 0.5387], ["Ga", 0.9997, 0.3341, 0.5373], ["N", 0.0, 0.5, 0.5245], ["N", 0.1667, 0.8333, 0.5245], ["N", 0.0, 0.0, 0.5245], ["N", 0.1667, 0.3333, 0.5245], ["N", 0.3333, 0.6667, 0.5245], ["N", 0.3333, 0.1667, 0.5245], ["N", 0.5, 0.5, 0.5245], ["N", 0.6667, 0.8333, 0.5245], ["N", 0.5, 0.0, 0.5245], ["N", 0.6667, 0.3333, 0.5245], ["N", 0.8333, 0.6667, 0.5245], ["N", 0.8333, 0.1667, 0.5245], ["Ga", 0.0, 0.5, 0.4832], ["Ga", 0.1667, 0.8333, 0.4832], ["Ga", 0.0, 0.0, 0.4832], ["Ga", 0.1667, 0.3333, 0.4832], ["Ga", 0.3333, 0.6667, 0.4832], ["Ga", 0.3333, 0.1667, 0.4832], ["Ga", 0.5, 0.5, 0.4832], ["Ga", 0.6667, 0.8333, 0.4832], ["Ga", 0.5, 0.0, 0.4832], ["Ga", 0.6667, 0.3333, 0.4832], ["Ga", 0.8333, 0.6667, 0.4832], ["Ga", 0.8333, 0.1667, 0.4832], ["N", 0.1667, 0.6667, 0.4696], ["N", 0.3333, 1.0, 0.4696], ["N", 0.1667, 0.1667, 0.4696], ["N", 0.3333, 0.5, 0.4696], ["N", 0.5, 0.8333, 0.4696], ["N", 0.5, 0.3333, 0.4696], ["N", 0.6667, 0.6667, 0.4696], ["N", 0.8333, 1.0, 0.4696], ["N", 0.6667, 0.1667, 0.4696], ["N", 0.8333, 0.5, 0.4696], ["N", 0.0, 0.8333, 0.4696], ["N", 1.0, 0.3333, 0.4696], ["Ga", 0.1667, 0.6667, 0.4283], ["Ga", 0.3333, 1.0, 0.4283], ["Ga", 0.1667, 0.1667, 0.4283], ["Ga", 0.3333, 0.5, 0.4283], ["Ga", 0.5, 0.8333, 0.4283], ["Ga", 0.5, 0.3333, 0.4283], ["Ga", 0.6667, 0.6667, 0.4283], ["Ga", 0.8333, 1.0, 0.4283], ["Ga", 0.6667, 0.1667, 0.4283], ["Ga", 0.8333, 0.5, 0.4283], ["Ga", 0.0, 0.8333, 0.4283], ["Ga", 1.0, 0.3333, 0.4283], ["N", 0.0, 0.5, 0.4148], ["N", 0.1667, 0.8333, 0.4148], ["N", 0.0, 0.0, 0.4148], ["N", 0.1667, 0.3333, 0.4148], ["N", 0.3333, 0.6667, 0.4148], ["N", 0.3333, 0.1667, 0.4148], ["N", 0.5, 0.5, 0.4148], ["N", 0.6667, 0.8333, 0.4148], ["N", 0.5, 0.0, 0.4148], ["N", 0.6667, 0.3333, 0.4148], ["N", 0.8333, 0.6667, 0.4148], ["N", 0.8333, 0.1667, 0.4148], ["Ga", 0.0, 0.5, 0.3734], ["Ga", 0.1667, 0.8333, 0.3734], ["Ga", 0.0, 0.0, 0.3734], ["Ga", 0.1667, 0.3333, 0.3734], ["Ga", 0.3333, 0.6667, 0.3734], ["Ga", 0.3333, 0.1667, 0.3734], ["Ga", 0.5, 0.5, 0.3734], ["Ga", 0.6667, 0.8333, 0.3734], ["Ga", 0.5, 0.0, 0.3734], ["Ga", 0.6667, 0.3333, 0.3734], ["Ga", 0.8333, 0.6667, 0.3734], ["Ga", 0.8333, 0.1667, 0.3734], ["N", 0.1667, 0.6667, 0.3599], ["N", 0.3333, 1.0, 0.3599], ["N", 0.1667, 0.1667, 0.3599], ["N", 0.3333, 0.5, 0.3599], ["N", 0.5, 0.8333, 0.3599], ["N", 0.5, 0.3333, 0.3599], ["N", 0.6667, 0.6667, 0.3599], ["N", 0.8333, 1.0, 0.3599], ["N", 0.6667, 0.1667, 0.3599], ["N", 0.8333, 0.5, 0.3599], ["N", 0.0, 0.8333, 0.3599], ["N", 1.0, 0.3333, 0.3599], ["H", 0.3333, 1.0, 0.3383], ["H", 0.1667, 0.1667, 0.3383], ["H", 0.3333, 0.5, 0.3383], ["H", 0.5, 0.8333, 0.3383], ["H", 0.6667, 0.6667, 0.3383], ["H", 0.6667, 0.1667, 0.3383], ["H", 0.8333, 0.5, 0.3383], ["H", 0.0, 0.8333, 0.3383], ["H", 1.0, 0.3333, 0.3383], ["Ga", 0.0027, 0.5044, 0.0012], ["Ga", 0.1673, 0.8341, 0.0025], ["Ga", 0.001, 0.003, 0.0009], ["Ga", 0.155, 0.3224, 0.9978], ["Ga", 0.3323, 0.6668, 0.0001], ["Ga", 0.3336, 0.1701, 0.0017], ["Ga", 0.4929, 0.4948, 0.9984], ["Ga", 0.6677, 0.8338, 0.0002], ["Ga", 0.504, 0.0031, 0.0034], ["Ga", 0.6611, 0.3309, 0.0003], ["Ga", 0.8285, 0.666, 0.9984], ["Ga", 0.8408, 0.1778, 0.9967], ["N", 0.1684, 0.67, 0.0145], ["N", 0.3352, 0.0025, 0.0146], ["N", 0.1663, 0.1655, 0.0146], ["N", 0.3243, 0.4952, 0.0117], ["N", 0.5016, 0.8337, 0.014], ["N", 0.4993, 0.3329, 0.0148], ["N", 0.6618, 0.6632, 0.013], ["N", 0.8354, 0.0075, 0.0124], ["N", 0.6717, 0.1699, 0.0133], ["N", 0.8298, 0.5, 0.012], ["N", 0.9969, 0.8301, 0.0137], ["N", 0.9987, 0.3368, 0.0139], ["Ga", 0.1672, 0.6669, 0.0554], ["Ga", 0.3335, 0.0009, 0.0556], ["Ga", 0.1666, 0.167, 0.0553], ["Ga", 0.3316, 0.4985, 0.0538], ["Ga", 0.5003, 0.8327, 0.0551], ["Ga", 0.5, 0.3337, 0.0553], ["Ga", 0.6657, 0.6655, 0.0543], ["Ga", 0.8337, 0.002, 0.0542], ["Ga", 0.6688, 0.168, 0.0548], ["Ga", 0.8326, 0.5004, 0.0542], ["Ga", 0.9988, 0.8323, 0.055], ["Ga", 0.9997, 0.333, 0.0546], ["N", 0.0, 0.5, 0.0684], ["N", 0.1667, 0.8333, 0.0684], ["N", 0.0, 0.0, 0.0684], ["N", 0.1667, 0.3333, 0.0684], ["N", 0.3333, 0.6667, 0.0684], ["N", 0.3333, 0.1667, 0.0684], ["N", 0.5, 0.5, 0.0684], ["N", 0.6667, 0.8333, 0.0684], ["N", 0.5, 0.0, 0.0684], ["N", 0.6667, 0.3333, 0.0684], ["N", 0.8333, 0.6667, 0.0684], ["N", 0.8333, 0.1667, 0.0684], ["Ga", 0.0, 0.5, 0.1098], ["Ga", 0.1667, 0.8333, 0.1098], ["Ga", 0.0, 0.0, 0.1098], ["Ga", 0.1667, 0.3333, 0.1098], ["Ga", 0.3333, 0.6667, 0.1098], ["Ga", 0.3333, 0.1667, 0.1098], ["Ga", 0.5, 0.5, 0.1098], ["Ga", 0.6667, 0.8333, 0.1098], ["Ga", 0.5, 0.0, 0.1098], ["Ga", 0.6667, 0.3333, 0.1098], ["Ga", 0.8333, 0.6667, 0.1098], ["Ga", 0.8333, 0.1667, 0.1098], ["N", 0.1667, 0.6667, 0.1233], ["N", 0.3333, 1.0, 0.1233], ["N", 0.1667, 0.1667, 0.1233], ["N", 0.3333, 0.5, 0.1233], ["N", 0.5, 0.8333, 0.1233], ["N", 0.5, 0.3333, 0.1233], ["N", 0.6667, 0.6667, 0.1233], ["N", 0.8333, 1.0, 0.1233], ["N", 0.6667, 0.1667, 0.1233], ["N", 0.8333, 0.5, 0.1233], ["N", 0.0, 0.8333, 0.1233], ["N", 1.0, 0.3333, 0.1233], ["Ga", 0.1667, 0.6667, 0.1647], ["Ga", 0.3333, 1.0, 0.1647], ["Ga", 0.1667, 0.1667, 0.1647], ["Ga", 0.3333, 0.5, 0.1647], ["Ga", 0.5, 0.8333, 0.1647], ["Ga", 0.5, 0.3333, 0.1647], ["Ga", 0.6667, 0.6667, 0.1647], ["Ga", 0.8333, 1.0, 0.1647], ["Ga", 0.6667, 0.1667, 0.1647], ["Ga", 0.8333, 0.5, 0.1647], ["Ga", 0.0, 0.8333, 0.1647], ["Ga", 1.0, 0.3333, 0.1647], ["N", 0.0, 0.5, 0.1782], ["N", 0.1667, 0.8333, 0.1782], ["N", 0.0, 0.0, 0.1782], ["N", 0.1667, 0.3333, 0.1782], ["N", 0.3333, 0.6667, 0.1782], ["N", 0.3333, 0.1667, 0.1782], ["N", 0.5, 0.5, 0.1782], ["N", 0.6667, 0.8333, 0.1782], ["N", 0.5, 0.0, 0.1782], ["N", 0.6667, 0.3333, 0.1782], ["N", 0.8333, 0.6667, 0.1782], ["N", 0.8333, 0.1667, 0.1782], ["Ga", 0.0, 0.5, 0.2195], ["Ga", 0.1667, 0.8333, 0.2195], ["Ga", 0.0, 0.0, 0.2195], ["Ga", 0.1667, 0.3333, 0.2195], ["Ga", 0.3333, 0.6667, 0.2195], ["Ga", 0.3333, 0.1667, 0.2195], ["Ga", 0.5, 0.5, 0.2195], ["Ga", 0.6667, 0.8333, 0.2195], ["Ga", 0.5, 0.0, 0.2195], ["Ga", 0.6667, 0.3333, 0.2195], ["Ga", 0.8333, 0.6667, 0.2195], ["Ga", 0.8333, 0.1667, 0.2195], ["N", 0.1667, 0.6667, 0.2331], ["N", 0.3333, 1.0, 0.2331], ["N", 0.1667, 0.1667, 0.2331], ["N", 0.3333, 0.5, 0.2331], ["N", 0.5, 0.8333, 0.2331], ["N", 0.5, 0.3333, 0.2331], ["N", 0.6667, 0.6667, 0.2331], ["N", 0.8333, 1.0, 0.2331], ["N", 0.6667, 0.1667, 0.2331], ["N", 0.8333, 0.5, 0.2331], ["N", 0.0, 0.8333, 0.2331], ["N", 1.0, 0.3333, 0.2331], ["H", 0.3333, 1.0, 0.2546], ["H", 0.1667, 0.1667, 0.2546], ["H", 0.3333, 0.5, 0.2546], ["H", 0.5, 0.8333, 0.2546], ["H", 0.6667, 0.6667, 0.2546], ["H", 0.6667, 0.1667, 0.2546], ["H", 0.8333, 0.5, 0.2546], ["H", 0.0, 0.8333, 0.2546], ["H", 1.0, 0.3333, 0.2546], ["O", 0.3549, 0.5836, 0.783], ["Al", 0.1328, 0.5684, 0.7425], ["O", 0.9466, 0.9251, 0.7586], ["Al", 0.1249, 0.0654, 0.8828], ["O", 0.4037, 0.1986, 0.8135], ["O", 0.8175, 0.528, 0.6906], ["O", 0.9492, 0.5082, 0.7429], ["Al", 0.3107, 0.7171, 0.7955], ["Al", 0.9653, 0.5361, 0.786], ["Al", 0.4663, 0.3124, 0.9434], ["O", 0.6288, 0.4785, 0.8019], ["Ge", 0.3534, 0.8492, 0.9487], ["O", 0.9843, 0.0068, 0.8607], ["Al", 0.5025, 0.161, 0.7286], ["O", 0.8936, 0.1901, 0.723], ["Ge", 0.1275, 0.6033, 0.8479], ["Al", 0.145, 0.9608, 0.6473], ["Ge", 0.9238, 0.4045, 0.9387], ["Ge", 0.1106, 0.1127, 0.7616], ["O", 0.3167, 0.0492, 0.7235], ["O", 0.5669, 0.5875, 0.6921], ["Al", 0.5403, 0.4789, 0.7198], ["O", 0.9758, 0.5083, 0.8248], ["O", 0.5575, 0.7841, 0.7269], ["Al", 0.7509, 0.5723, 0.9271], ["Al", 0.2797, 0.4218, 0.7639], ["Ge", 0.1844, 0.892, 0.7005], ["O", 0.2861, 0.6814, 0.7275], ["O", 0.0094, 0.9485, 0.9628], ["O", 0.2583, 0.0453, 0.8648], ["Ge", 0.6655, 0.1668, 0.6445], ["O", 0.7969, 0.7863, 0.6749], ["O", 0.6209, 0.6399, 0.8667], ["O", 0.2122, 0.0443, 0.6798], ["Al", 0.0299, 0.8239, 0.7616], ["O", 0.2091, 0.8666, 0.9625], ["O", 0.0222, 0.3458, 0.9192], ["O", 0.9074, 0.6671, 0.7808], ["O", 0.0525, 0.2208, 0.9665], ["O", 0.1391, 0.7585, 0.859], ["O", 0.2766, 0.1543, 0.6311], ["Ge", 0.6234, 0.7647, 0.6893], ["Ge", 0.7949, 0.4555, 0.7233], ["Al", 0.853, 0.3161, 0.8232], ["O", 0.2858, 0.6673, 0.8303], ["O", 0.4439, 0.9818, 0.8681], ["Ge", 0.5026, 0.4762, 0.8815], ["Al", 0.3703, 0.8367, 0.6499], ["O", 0.3674, 0.8946, 0.9139], ["Al", 0.2851, 0.1818, 0.7047], ["O", 0.8859, 0.3431, 0.7855], ["O", 0.8908, 0.199, 0.8396], ["O", 0.4698, 0.8308, 0.776], ["O", 0.815, 0.6762, 0.9586], ["O", 0.9818, 0.1111, 0.6703], ["Al", 0.8232, 0.9557, 0.779], ["O", 0.263, 0.3035, 0.6822], ["O", 0.8326, 0.472, 0.9211], ["O", 0.841, 0.2009, 0.6317], ["O", 0.441, 0.4501, 0.632], ["O", 0.691, 0.2762, 0.7301], ["Ge", 0.5042, 0.69, 0.7595], ["Ge", 0.293, 0.3123, 0.646], ["Al", 0.0117, 0.1835, 0.9305], ["O", 0.6968, 0.8494, 0.9625], ["Ge", 0.3488, 0.0598, 0.7911], ["O", 0.488, 0.1012, 0.7673], ["O", 0.1769, 0.9935, 0.7765], ["O", 0.5028, 0.3569, 0.858], ["O", 0.0486, 0.8033, 0.6731], ["O", 0.1446, 0.3214, 0.6298], ["O", 0.4813, 0.785, 0.6762], ["O", 0.6862, 0.2844, 0.8301], ["O", 0.4681, 0.1773, 0.9194], ["O", 0.6088, 0.2999, 0.9612], ["Al", 0.287, 0.9135, 0.8477], ["O", 0.1179, 0.4007, 0.7507], ["O", 0.3455, 0.4636, 0.8892], ["Al", 0.419, 0.8138, 0.7086], ["O", 0.7799, 0.7461, 0.912], ["O", 0.4619, 0.4452, 0.9622], ["O", 0.8013, 0.2385, 0.9571], ["O", 0.3168, 0.9098, 0.8104], ["O", 0.683, 0.1763, 0.68], ["Al", 0.5684, 0.9966, 0.7614], ["O", 0.1806, 0.0023, 0.9128], ["Ge", 0.6701, 0.7845, 0.8882], ["O", 0.7178, 0.8996, 0.6326], ["Ge", 0.0113, 0.3504, 0.647], ["O", 0.89, 0.0112, 0.9229], ["O", 0.5461, 0.0082, 0.7236], ["O", 0.6753, 0.738, 0.7731], ["Ge", 0.8574, 0.0295, 0.8443], ["O", 0.3324, 0.6934, 0.6301], ["O", 0.9939, 0.956, 0.6316], ["Al", 0.1774, 0.0008, 0.9489], ["O", 0.1305, 0.1591, 0.7242], ["O", 0.0113, 0.489, 0.6311], ["O", 0.7362, 0.955, 0.6901], ["O", 0.5196, 0.0023, 0.6329], ["O", 0.6396, 0.2949, 0.6305], ["O", 0.6596, 0.0996, 0.9109], ["Al", 0.3523, 0.036, 0.8961], ["O", 0.1045, 0.4759, 0.8713], ["Al", 0.1653, 0.3898, 0.8918], ["Ge", 0.8559, 0.9515, 0.6567], ["Ge", 0.837, 0.8615, 0.944], ["O", 0.6953, 0.5253, 0.7416], ["O", 0.839, 0.6368, 0.6324], ["O", 0.0319, 0.5237, 0.9633], ["Ge", 0.6128, 0.1628, 0.9395], ["O", 0.1455, 0.6465, 0.7775], ["O", 0.4655, 0.2975, 0.7154], ["O", 0.0442, 0.3688, 0.6825], ["O", 0.8049, 0.9257, 0.8148], ["O", 0.3105, 0.1611, 0.9623], ["Al", 0.7251, 0.0942, 0.7063], ["O", 0.3167, 0.8622, 0.6856], ["O", 0.4408, 0.5111, 0.7444], ["O", 0.7415, 0.0531, 0.7669], ["O", 0.7097, 0.9401, 0.8688], ["O", 0.538, 0.7934, 0.9055], ["O", 0.1301, 0.215, 0.9004], ["Al", 0.9231, 0.2443, 0.7598], ["O", 0.5768, 0.4572, 0.9142], ["O", 0.3452, 0.7026, 0.9618], ["O", 0.0875, 0.795, 0.73], ["O", 0.2645, 0.2631, 0.7724], ["O", 0.9858, 0.1445, 0.7784], ["Al", 0.7212, 0.6032, 0.7768], ["Al", 0.8707, 0.6715, 0.6674], ["Al", 0.5493, 0.9475, 0.8914], ["O", 0.5062, 0.0082, 0.9629], ["Ge", 0.5666, 0.3385, 0.8251], ["Al", 0.0403, 0.222, 0.6996], ["O", 0.2311, 0.8795, 0.6309]]}, "definitions": "The barrier for holes is the channel's valence edge less the insulator's, and that for electrons is the insulator's conduction edge less the channel's. By our own rule, the glass's valence edge passes over one filled level for every 20 anions, which in oxides usually puts it 0.2 to 0.7 eV under the highest, and with nitrogen can put it further. Its conduction edge passes over up to as many empty levels that are spread over fewer than ten atoms.", "run_times": ["r²SCAN and HSE06 on the channel's crystal (4 atoms): 11 s on 16 vCPUs (Intel Xeon).", "melt, quench and vibrations of the glass with PET-MAD, 6 runs (116 atoms): 2,377 to 3,209 s each on 4 vCPUs (AMD EPYC).", "r²SCAN relaxation of the glass in the DFT code, 6 runs (116 atoms): 170 to 387 s each on 16 vCPUs (AMD EPYC, Intel Xeon).", "levels of the glass in the DFT code, once with HSE06 and twice with dielectric-dependent PBE0, 6 runs (116 atoms): 204 to 743 s each on 16 vCPUs (AMD EPYC, Intel Xeon).", "melt and quench of the insulator on the channel with PET-MAD, 10 runs (304 atoms): 1,402 to 1,992 s each on 16 vCPUs (AMD EPYC).", "r²SCAN relaxation of the stack in the DFT code, 10 runs (394 atoms): 361 to 663 s each on 16 vCPUs (AMD EPYC, Intel Xeon)."]}